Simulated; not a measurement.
{"formula": "La3Y", "space_group": "Cmmm", "property": "optical response and colour of a metal", "method": {"name": "r²SCAN", "program": "dft", "known_error": "In our tests on 21 metals, its reflectance near 633 nm missed the measured one by 4 percentage points in the median, but by 19 to 28 in copper, TiN and AuAl₂, and in an earlier test by 38 in VN."}, "notes": ["The spectrum is that of independent particles, without local fields or spin–orbit coupling. The free electrons' damping isn't calculated, but taken as 0.1 eV. The transitions between bands are smeared by 0.1 eV, and their lifetimes, which would smooth peaks and dips, are left out.", "A reflectance is a flat surface's at normal incidence, and the colour is that of its mirror reflection in daylight. They and ε are means over polarisations. The film is free-standing and has that mean ε, and the sunlight is AM1.5G. The sphere is far smaller than the wavelength, and a value for a range is a mean over photon energy.", "r²SCAN misplaces the f levels of La, so the transitions from or to them are unreliable.", "The lowest plasmon is taken as the first energy at which ε₁ rises through zero with an ε₂ under 2, or under 5 if that zero is sharp. The strongest peak of energy loss can lie far higher. Over 8 eV ε₁ often grazes zero, so the plasmon can be many eV wide, and another zero could have counted. Its energy hasn't been tested against measurement."], "caution": "The crystal's structure or ground state is in some doubt; see the notes after the results.", "structure": {"cell": {"a": 7.382, "b": 10.461, "c": 3.737}, "sites": [["La", "2a", 0, 0, 0], ["La", "4f", 0.25, 0.25, 0.5], ["Y", "2b", 0.5, 0, 0]], "relaxed_in": "r²SCAN", "starting_structure": "a calculated one from the Alexandria database"}, "values": {"unscreened_plasma_energy_of_free_electrons_eV": 3.67, "least_unscreened_plasma_energy_over_polarisations_eV": 3.42, "polarisation_of_plasmon_and_onset": "along c", "lowest_plasmon_eV": 9.87, "interband_onset_eV": null, "reflectance_percent": {"450 nm": 70, "550 nm": 71, "633 nm": 69, "650 nm": 69}, "permittivity_at_633_nm": {"ε1": -14, "ε2": 22}, "interband_ε2": {"0.5 eV": 104, "0.75 eV": 72, "1 eV": 54, "1.25 eV": 41, "1.5 eV": 30, "2 eV": 22, "3 eV": 8.2, "5 eV": 2.9}, "plasmonic_quality_−ε1/ε2_at_633_nm": 0.61, "colour_CIELAB": {"L*": 87, "a*": -1, "b*": 1, "C*": 1}, "sunlight_absorbed_by_an_opaque_piece_percent": 28, "daylight_through_a_10_nm_film_percent": 21, "width_of_hyperbolic_range_eV": 0.0, "absorption_of_a_small_sphere_in_water_um2_per_um3": {"400 to 700 nm": 15, "700 to 1350 nm": 3.5}, "mean_interband_ε2_from_800_to_2500_nm": 58}, "ground_state": {"method": "r²SCAN", "program": "dft", "energy_above_hull_meV_per_atom": 23, "magnetic_order": "none"}, "notes_on_the_results": {"notes": ["The free electrons' plasma energy is 3.67 eV (3.4 along a, 3.6 along b and 3.9 along c). The plasmon is given for light polarised along c, where the crystal conducts best. With the transitions between bands, the lowest plasmon lies at 9.87 eV, where that polarisation's ε₁ rises through zero and ε₂, with the free electrons' part, is 0.65.", "Up to 8 eV, the mean ε₂ of the transitions between bands has a local peak of 2.2 at 7.6 eV. For light polarised along c, the ε₂ of the transitions between bands is already over 1 at 0.3 eV, the lowest energy that is looked at, so no onset is given. A clear window, in which it stays under 1 just above the plasmon, is looked for only where the plasmon lies under 5 eV.", "At 633 nm, depending on the polarisation, it reflects 71% along a, 69% along b and 66% along c, a contrast of 4 points by the unrounded values.", "The absorption of a small sphere of it in water has no strong, clear peak between 0.5 and 5 eV, but rises to 181 μm² per μm³ by 5 eV. The sphere's plasmon needs ε₁ near −3.5 and a small ε₂.", "The remaining notes are on the crystal's structure and ground state.", "Another structure of this formula, one built by analogy with a form of Nd₃Y, in space group P-6m2, lies 17 meV per atom below the crystal."]}, "run_times": {"this_property": ["r²SCAN single point with independent-particle optics (4 atoms, 384 k-points, 192-point k-mesh for the optics, 103 bands, k·p interpolation between the k-points): 64 s on 4 vCPUs (AMD EPYC)."]}}